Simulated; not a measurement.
{"fragment": "SiH2F2", "formula": "SiH2F2", "face": "C49-TiSi₂(021)", "about": "Part of a network of reactions for the thermal atomic layer deposition of TiSi2 on itself. The slab was cut from the crystal at rev-vdW-DF2's lattice (a = 3.537, b = 13.585, c = 3.572 Å), and is 8.6 Å thick, with its lowest 56% of atoms held and Si outermost. In rev-vdW-DF2 it had the lowest surface energy, by only 0.1%, of 34 endings of 9 low-index faces that aren't polar, each in its smallest cell, at chemical potentials midway between those of the film's equilibria with its two neighbouring solids. In rev-vdW-DF2's tests of this slab with Cl, CO and an adatom, a finer k-mesh than the energies' moved an energy of adsorption by up to 0.010 eV (0.7%), a wider cell (where the site was the same) by 0.01 eV (0.8%), and more held layers by 0.04 eV (3.3%), where the percentages are of those energies' mean size. By rev-vdW-DF2's static energies this ending would take up more Si even at the film's Si-poor limit, so a lone fragment here binds to a face that would probably be partly covered. The solid TiSi2 of a cycle's reactions is the usual form, against which this one's static energy is -0.015 eV an atom in rev-vdW-DF2. The film is taken to be this form of the crystal, though it may grow in another, or be amorphous.", "method": "Plane-wave PAW DFT. rev-vdW-DF2 made the structures and vibrations, from starts that learned potentials proposed, and r²SCAN+rVV10, optB88-vdW and RPBE are single points on those structures. optB88-vdW is close kin to rev-vdW-DF2, so their agreement shows little, and RPBE has no dispersion, so it binds large fragments too weakly. A star marks what is adsorbed. Each fragment is alone in its cell on a clean face, where a film that grows is crowded and rough. Energies are electronic, with no zero-point energy unless they say so. The slab is Ti30Si60, with its lowest 50 atoms held, in a cell of 1.36 nm² by 27.5 Å, with a dipole correction. Its k-mesh is 2×2 shifted for structures and 3×3 for energies, which are extrapolated from a Gaussian smearing of 0.2 eV. Each energy had a search for lower electronic states. rev-vdW-DF2's also tested for a magnet, and the other methods have spin only where it found one. Free molecules and solids were relaxed in rev-vdW-DF2 too, in cells and meshes of their own, and each method has one cutoff for them and the slab. Atoms count as bonded within 1.22 times the sum of their covalent radii plus 0.1 Å, and hollows of different stacking aren't told apart. Wavenumbers are with the slab held still, so by the reduced mass the stretch of a bond to one of its atoms is too low, by up to about half where that atom is much the lighter.", "search": "The learned potential PET-MAD relaxed 112 starts, which were made by bringing the free molecule down onto the face, so a form that lies behind a barrier isn't among them. It then tried 64 changes to the lowest. Another learned potential relaxed 144 more starts. DFT relaxed 5 of the proposed structures.", "known_errors": ["Against 9 binding energies of H, O and small molecules on Ru, Rh and Ir, derived from measurements, the mean absolute error was 0.33 eV (29% of the mean size) in rev-vdW-DF2, 0.49 (43%) in r²SCAN+rVV10, 0.33 (29%) in optB88-vdW and 0.29 (25%) in RPBE. In rev-vdW-DF2, all of them were too strong. RPBE's error is mostly that of NH₃ and two alkanes, which it binds too weakly or not at all. In rev-vdW-DF2, 7 differences between them of over 0.2 eV (0.61 on average) were 25% off, and 100% had the right sign. So rev-vdW-DF2 missed our pass mark (0.2 eV and 25%, with differences under 50% off and 85% right in sign). Trends between faces are barely tested. No measured case had a halogen, a precursor or a large ligand, or was on Mo or a compound.", "A random 75 early fragments were searched again, about three times as hard and from another seed. In rev-vdW-DF2 that found a state over 0.1 eV lower (3% of a mean formation energy) in 6 of them, by at most 0.8 eV. The larger ones among them had had about 50 to 65 starts on PET-MAD, where later ones have 112."], "adsorption_energy_eV": {"reaction": "SiH2F2(g) → SiH2F2*", "rev-vdW-DF2": -0.22, "r²SCAN+rVV10": -0.26, "optB88-vdW": -0.22, "RPBE": 0.33, "range": "0.59 eV, 229% of their mean size (0.04 eV without RPBE)", "signs": "differ, but only by RPBE's"}, "formation_energy_eV": {"reaction": "2 HF(g) + SiH4(g) → SiH2F2* + 2 H2(g)", "rev-vdW-DF2": -2.7, "r²SCAN+rVV10": -2.86, "optB88-vdW": -2.8, "RPBE": -1.89, "range": "0.97 eV, 38% of their mean size (0.16 eV without RPBE)", "signs": "agree"}, "desorption": {"about": "Whole, by detailed balance with an ideal gas, assuming that every collision sticks with no barrier, on 15 sites a nm². It may react sooner. The adsorbate's atoms vibrate harmonically on a rigid slab, with imaginary modes and those under 50 cm⁻¹ raised to that, which understates the entropy of what is loosely bound.", "°C": [200, 300, 400], "rev-vdW-DF2_zero_point_change_on_adsorbing_eV": 0.01, "unbound_at_this_structure_or_too_weakly_bound_for_a_rate_in": ["rev-vdW-DF2", "r²SCAN+rVV10", "optB88-vdW", "RPBE"]}, "in_rev-vdW-DF2": {"bonded": "Si to 1 Ti; H to 1 Ti", "bonds_to_the_slab_Å": {"Si2–Ti(s)": [3.05], "H3–Ti(s)": [1.89]}, "own_bonds_Å": {"F1–Si2": 1.61, "Si2–H3": 1.54, "Si2–H4": 1.48, "Si2–F5": 1.6}, "bader_charge_e": -0.18, "bader_charges_e": {"F1": -0.85, "Si2": 2.88, "H3": -0.7, "H4": -0.65, "F5": -0.86}, "work_function_eV": {"clean": 4.95, "with_it": 5.19}, "d_band_centre_of_the_bonded_atoms_when_clean_eV": 1.01, "largest_move_of_a_slab_atom_Å": 0.14, "wavenumbers_cm-1": "33 52 58 70 140 269 311 611 714 759 808 873 1056 1880 2215", "poses_and_their_eV_above_it_on_the_structures_mesh": [["Si to 1 Ti; H to 1 Ti", 0.0], ["no bond to the slab", 0.02]], "structure_Å": "F1 0.00 0.00 3.05; Si2 -0.63 -1.04 1.99; H3 0.47 -0.87 0.92; H4 -2.07 -0.73 1.91; F5 -0.36 -2.48 2.64; Ti(s) 0.17 -0.71 -0.93"}, "doubts": ["Some of these results are doubtful; see the notes after them."], "notes_on_the_results": {"doubts": ["In DFT 1 of its 5 starts didn't stay whole, and the lowest of those became SiHF2* + H*, so this minimum may be a high and short-lived one, whose energy is no guide to how strongly the face binds it."]}, "run_times": ["a search for a fragment's poses with the learned potential PET-MAD (95 atoms): 497 s on 16 vCPUs (AMD EPYC).", "relaxations with a learned potential, and not DFT (95 atoms): 18 s on one shared H100.", "rev-vdW-DF2 relaxation of a slab, 6 runs (90 to 95 atoms): 52 to 457 s each on 16 vCPUs (AMD EPYC, Intel Xeon).", "rev-vdW-DF2 single point on a slab, with a search for lower electronic states, 4 runs (90 to 95 atoms): 22 to 1,144 s each on 16 vCPUs (AMD EPYC, Intel Xeon).", "r²SCAN+rVV10 single point on a slab, with a search for lower electronic states, 2 runs (90 to 95 atoms): 124 to 327 s each on 16 vCPUs (AMD EPYC, Intel Xeon).", "optB88-vdW single point on a slab, with a search for lower electronic states, 2 runs (90 to 95 atoms): 68 to 99 s each on 16 vCPUs (Intel Xeon).", "RPBE single point on a slab, with a search for lower electronic states, 2 runs (90 to 95 atoms): 38 to 116 s each on 16 vCPUs (AMD EPYC, Intel Xeon).", "rev-vdW-DF2 force constants of an adsorbate by finite differences in the DFT code (95 atoms): 798 s on 16 vCPUs (Intel Xeon)."]}